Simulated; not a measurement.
{"formula": "C15H12FN3O2", "space_group": "P-1", "property": "electric field gradients and quadrupole couplings", "method": {"name": "r²SCAN+rVV10", "program": "dft", "known_error": "In our tests on 74 crystals, 83 quadrupole couplings of various elements lay typically 10% from the measured ones, and within 25% four times in five, though small ones can be far off."}, "notes": ["The gradients are for atoms at rest. Vzz is the tensor's principal value of largest size. A coupling is the size of eQVzz/h, for the isotope's tabulated quadrupole moment Q (Stone, IAEA, INDC(NDS)-0833, 2021). A site's number counts its element's sites in the structure's order.", "Our tests had no ²H, and no ¹⁴N in a molecule. Where water or a CH₃, NH₃ or NH₄ group turns, a measured coupling is an average, and can be far smaller.", "The remaining notes are on the crystal's structure and ground state.", "In a crystal of molecules, the gap in r²SCAN+rVV10 was typically 35 to 45% narrower than by G₀W₀ in our tests."], "caution": "Some of these results are doubtful; see the notes after them.", "structure": {"cell": {"a": 6.167, "b": 7.413, "c": 14.251, "alpha": 79.94, "beta": 84.9, "gamma": 86.43}, "sites": [["C", "2i", 0.0161, 0.3028, 0.1059], ["C", "2i", 0.0376, 0.6991, 0.7977], ["C", "2i", 0.1174, 0.2331, 0.2661], ["C", "2i", 0.1211, 0.332, 0.6442], ["C", "2i", 0.2199, 0.2456, 0.0699], ["C", "2i", 0.2446, 0.1523, 0.6442], ["C", "2i", 0.2727, 0.7096, 0.1377], ["C", "2i", 0.2977, 0.9006, 0.5667], ["C", "2i", 0.3221, 0.1667, 0.2332], ["C", "2i", 0.3722, 0.1772, 0.1347], ["C", "2i", 0.4052, 0.0851, 0.7076], ["C", "2i", 0.4387, 0.3464, 0.3876], ["C", "2i", 0.453, 0.194, 0.7805], ["C", "2i", 0.4666, 0.8258, 0.6264], ["C", "2i", 0.4819, 0.0827, 0.301], ["H", "2i", 0.1079, 0.3996, 0.5704], ["H", "2i", -0.0444, 0.3088, 0.6766], ["H", "2i", 0.0772, 0.2277, 0.3421], ["H", "2i", 0.0936, 0.8647, 0.4682], ["H", "2i", 0.0958, 0.7097, 0.1454], ["H", "2i", 0.1978, 0.6478, 0.7745], ["H", "2i", 0.196, 0.4211, 0.6834], ["H", "2i", 0.2568, 0.2561, -0.0067], ["H", "2i", 0.3051, 0.6961, 0.484], ["H", "2i", 0.3288, 0.7923, 0.0699], ["H", "2i", 0.3448, 0.5707, 0.1418], ["H", "2i", 0.5334, 0.1317, 0.1084], ["O", "2i", 0.3148, 0.2636, 0.8312], ["O", "2i", 0.3334, 0.7918, 0.2153], ["N", "2i", 0.1933, 0.0612, 0.5772], ["N", "2i", 0.2324, 0.8145, 0.5002], ["N", "2i", 0.375, 0.4874, 0.4063], ["F", "2i", 0.1372, 0.6357, 0.9552]], "relaxed_in": "r²SCAN+rVV10", "starting_structure": "a measured one from the Crystallography Open Database"}, "values": {"sites": {"C1": {"Vzz_1e21_V_per_m2": -4.53, "asymmetry": 0.73}, "C2": {"Vzz_1e21_V_per_m2": 2.28, "asymmetry": 0.16}, "C3": {"Vzz_1e21_V_per_m2": 2.86, "asymmetry": 0.05}, "C4": {"Vzz_1e21_V_per_m2": 1.12, "asymmetry": 0.26}, "C5": {"Vzz_1e21_V_per_m2": 2.55, "asymmetry": 0.23}, "C6": {"Vzz_1e21_V_per_m2": 3.9, "asymmetry": 0.42}, "C7": {"Vzz_1e21_V_per_m2": 5.01, "asymmetry": 0.12}, "C8": {"Vzz_1e21_V_per_m2": 2.78, "asymmetry": 0.28}, "C9": {"Vzz_1e21_V_per_m2": 1.82, "asymmetry": 0.76}, "C10": {"Vzz_1e21_V_per_m2": 2.76, "asymmetry": 0.12}, "C11": {"Vzz_1e21_V_per_m2": -0.74, "asymmetry": 0.37}, "C12": {"Vzz_1e21_V_per_m2": -3.63, "asymmetry": 0.03}, "C13": {"Vzz_1e21_V_per_m2": -3.17, "asymmetry": 0.99}, "C14": {"Vzz_1e21_V_per_m2": 1.5, "asymmetry": 0.16}, "C15": {"Vzz_1e21_V_per_m2": 3.49, "asymmetry": 0.12}, "H1": {"Vzz_1e21_V_per_m2": 2.79, "asymmetry": 0.04, "isotope": "2H", "quadrupole_coupling_size_MHz": 0.193, "highest_NQR_line_MHz": 0.146}, "H2": {"Vzz_1e21_V_per_m2": 2.71, "asymmetry": 0.03, "isotope": "2H", "quadrupole_coupling_size_MHz": 0.187, "highest_NQR_line_MHz": 0.142}, "H3": {"Vzz_1e21_V_per_m2": 2.85, "asymmetry": 0.07, "isotope": "2H", "quadrupole_coupling_size_MHz": 0.197, "highest_NQR_line_MHz": 0.151}, "H4": {"Vzz_1e21_V_per_m2": 2.93, "asymmetry": 0.21, "isotope": "2H", "quadrupole_coupling_size_MHz": 0.202, "highest_NQR_line_MHz": 0.162}, "H5": {"Vzz_1e21_V_per_m2": 2.7, "asymmetry": 0.09, "isotope": "2H", "quadrupole_coupling_size_MHz": 0.187, "highest_NQR_line_MHz": 0.144}, "H6": {"Vzz_1e21_V_per_m2": 2.91, "asymmetry": 0.07, "isotope": "2H", "quadrupole_coupling_size_MHz": 0.201, "highest_NQR_line_MHz": 0.154}, "H7": {"Vzz_1e21_V_per_m2": 2.91, "asymmetry": 0.06, "isotope": "2H", "quadrupole_coupling_size_MHz": 0.201, "highest_NQR_line_MHz": 0.154}, "H8": {"Vzz_1e21_V_per_m2": 2.74, "asymmetry": 0.07, "isotope": "2H", "quadrupole_coupling_size_MHz": 0.189, "highest_NQR_line_MHz": 0.145}, "H9": {"Vzz_1e21_V_per_m2": 3.37, "asymmetry": 0.17, "isotope": "2H", "quadrupole_coupling_size_MHz": 0.233, "highest_NQR_line_MHz": 0.184}, "H10": {"Vzz_1e21_V_per_m2": 2.78, "asymmetry": 0.09, "isotope": "2H", "quadrupole_coupling_size_MHz": 0.192, "highest_NQR_line_MHz": 0.149}, "H11": {"Vzz_1e21_V_per_m2": 2.74, "asymmetry": 0.09, "isotope": "2H", "quadrupole_coupling_size_MHz": 0.19, "highest_NQR_line_MHz": 0.147}, "H12": {"Vzz_1e21_V_per_m2": 2.84, "asymmetry": 0.07, "isotope": "2H", "quadrupole_coupling_size_MHz": 0.197, "highest_NQR_line_MHz": 0.151}, "O1": {"Vzz_1e21_V_per_m2": -15.0, "asymmetry": 0.04, "isotope": "17O", "quadrupole_coupling_size_MHz": 9.27, "highest_NQR_line_MHz": 2.78}, "O2": {"Vzz_1e21_V_per_m2": 15.6, "asymmetry": 0.41, "isotope": "17O", "quadrupole_coupling_size_MHz": 9.66, "highest_NQR_line_MHz": 2.81}, "N1": {"Vzz_1e21_V_per_m2": -7.37, "asymmetry": 0.28, "Vzz_axis": "at 58° to its shortest bond (to C)", "isotope": "14N", "quadrupole_coupling_size_MHz": 3.64, "highest_NQR_line_MHz": 2.99}, "N2": {"Vzz_1e21_V_per_m2": -6.71, "asymmetry": 0.41, "Vzz_axis": "at 88° to the line to its nearest atom, an H", "isotope": "14N", "quadrupole_coupling_size_MHz": 3.32, "highest_NQR_line_MHz": 2.83}, "N3": {"Vzz_1e21_V_per_m2": -7.48, "asymmetry": 0.3, "Vzz_axis": "towards a neighbouring C", "isotope": "14N", "quadrupole_coupling_size_MHz": 3.7, "highest_NQR_line_MHz": 3.05}, "F": {"Vzz_1e21_V_per_m2": 27.3, "asymmetry": 0.19}}}, "ground_state": {"method": "r²SCAN+rVV10", "program": "dft", "energy_above_hull_meV_per_atom": 256, "magnetic_order": "none"}, "notes_on_the_results": {"notes": ["By Löwdin's projections, N1's p orbital along the axis of Vzz holds 1.57 electrons, and the two across it 1.20 each on average; N2's p orbital along the axis of Vzz holds 1.64 electrons, and the two across it 1.29 each on average; N3's p orbital along the axis of Vzz holds 1.48 electrons, and the two across it 1.13 each on average. These counts move charge from anions to cations, so they compare only between sites with like neighbours, and to about 0.03 electron. In our tests such counts followed large changes of a gradient, but not always those of about 10%.", "Where the asymmetry is near 1, Vzz's sign and axis say little.", "The remaining notes are on the crystal's structure and ground state.", "Its volume ends 8% smaller than in the measured structure from which it began. The calculation leaves out thermal and zero-point expansion."]}, "run_times": {"this_property": ["r²SCAN+rVV10 single point with electric field gradients (66 atoms, 60 k-points): 34 s on 16 vCPUs (Intel Xeon).", "r²SCAN+rVV10 single point (66 atoms, 60 k-points): 39 s on 16 vCPUs (AMD EPYC).", "Together these used 19 vCPU-minutes."]}}